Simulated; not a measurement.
{"formula": "La11Ni4Sn6", "space_group": "C2/m", "property": "relaxed structure and formation energy", "method": {"name": "r²SCAN", "program": "dft", "known_error": "On alloys and other crystals with few anions or none in our tests, it missed measured formation enthalpies by 0.05 eV per atom and volumes by 1.5% on average. Its competing phases and elements may have used any of our builds. Put on one zero, their energies agreed within 0.13 meV per atom in nine of ten, but about one magnetic run in fifty ended in another state."}, "notes": ["A learned potential took the relaxation's first steps, and DFT finished it. No distortion of lower symmetry was looked for, except any that an order of spins or orbitals brings, so the crystal may be unstable against one.", "The values with spin–orbit coupling rest on a further run, with no atom moved. All the others leave it out.", "The hull is built from a list of measured and predicted phases of these elements, in the same method. Most of those were relaxed by a learned potential and then loosely by DFT, which in a few left the potential's cell as it was.", "In our tests the cohesive energies of 22 transition metals missed by 0.4 eV per atom on average, and a compound carries its elements' errors in proportion.", "The states at the Fermi level are averaged over about 0.1 eV.", "A label such as La1 counts that element's sites, in the structure's order.", "The formation energy is relative to double hcp La, ferromagnetic fcc Ni and grey Sn.", "Our list of phases has no other structure of this formula, so none was compared.", "r²SCAN puts grey tin, the reference for Sn, about 0.1 eV per atom too far below white tin, the metal (against the real difference in Mehl et al., arXiv:2010.07168). So a metal's formation energy can be about 0.1 eV too high for each Sn atom, as our fit to measured intermetallics also finds, with a wide scatter. That changes its energy above the hull only where elemental Sn is a competing phase."], "structure": {"cell": {"a": 19.156, "b": 4.596, "c": 14.777, "beta": 106.74}, "sites": [["La", "2a", 0, 0, 0], ["La", "4i", 0.0933, 0, 0.285], ["La", "4i", 0.1497, 0, 0.8568], ["La", "4i", 0.211, 0, 0.6002], ["La", "4i", 0.3375, 0, 0.9213], ["La", "4i", 0.4533, 0, 0.38], ["Ni", "4i", 0.0561, 0, 0.4762], ["Ni", "4i", 0.246, 0, 0.0428], ["Sn", "4i", 0.2582, 0, 0.2322], ["Sn", "4i", 0.3695, 0, 0.5501], ["Sn", "4i", 0.4843, 0, 0.1507]], "relaxed_in": "r²SCAN", "before_relaxation": {"source": "a guess, made by putting other elements into another crystal's structure, and relaxing or resizing it with learned potentials", "space_group": "C2/m", "cell": {"a": 19.257, "b": 4.574, "c": 14.72, "beta": 106.19}, "sites": [["La", "2a", 0, 0, 0], ["La", "4i", 0.0923, 0, 0.2847], ["La", "4i", 0.1487, 0, 0.8562], ["La", "4i", 0.2104, 0, 0.6006], ["La", "4i", 0.3376, 0, 0.9213], ["La", "4i", 0.4529, 0, 0.3796], ["Ni", "4i", 0.0554, 0, 0.4761], ["Ni", "4i", 0.2446, 0, 0.0377], ["Sn", "4i", 0.2579, 0, 0.231], ["Sn", "4i", 0.3696, 0, 0.5508], ["Sn", "4i", 0.4839, 0, 0.1506]]}}, "values": {"formation_energy_eV_per_atom": -0.713, "energy_above_hull_meV_per_atom": 6, "cohesive_energy_eV_per_atom": 4.59, "band_gap_eV": 0.0, "states_at_fermi_level_per_eV_per_atom": 0.48, "unenhanced_sommerfeld_coefficient_mJ_per_K2_per_mol_of_atoms": 1.13, "density_g_per_cm3": 6.6, "volume_Å3_per_atom": 29.66, "magnetic_order": "none", "formation_energy_with_spin_orbit_eV_per_atom": -0.716, "band_gap_with_spin_orbit_eV": 0.0, "states_at_fermi_level_with_spin_orbit_per_eV_per_atom": 0.48, "dimensions_of_bonding": 3, "is_polar": false, "nearest_neighbours_Å": {"Ni–Ni": 2.44, "Ni–Sn": 2.74, "La–Ni": 2.84, "La–Sn": 3.25}, "neighbours": {"La1": "4 Sn at 3.27 Å and 8 La (4 at 3.77, 2 at 4.02 and 2 at 4.07 Å)", "La2": "1 Ni at 3.11 Å, 5 Sn (2 at 3.28, 2 at 3.35 and 1 at 3.47 Å) and 3 La (1 at 4.07 and 2 at 4.08 Å)", "La3": "3 Ni (1 at 2.84 and 2 at 3.13 Å), 4 Sn (2 at 3.38 and 2 at 3.42 Å) and 4 La (1 at 3.45, 2 at 3.95 and 1 at 4.02 Å)", "La4": "1 Ni at 3.00 Å, 5 Sn (2 at 3.26, 2 at 3.30 and 1 at 3.33 Å) and 2 La at 3.98 Å", "La5": "3 Ni (1 at 2.85 and 2 at 2.93 Å), 4 Sn (2 at 3.38, 1 at 3.73 and 1 at 3.86 Å) and 5 La (1 at 3.45, 2 at 3.77 and 2 at 3.95 Å)", "La6": "4 Ni (2 at 3.09 and 2 at 3.17 Å), 4 Sn at 3.25 to 3.75 Å and 7 La (1 at 3.48 and 6 at 3.98 to 4.18 Å)", "Ni1": "1 Ni at 2.44 Å, 2 Sn at 2.79 Å and 6 La at 3.00 to 3.17 Å", "Ni2": "2 Ni at 2.65 Å, 1 Sn at 2.74 Å and 6 La at 2.84 to 3.13 Å", "Sn1": "1 Ni at 2.74 Å and 8 La at 3.30 to 3.75 Å", "Sn2": "2 Ni at 2.79 Å (111° apart) and 7 La at 3.25 to 3.35 Å", "Sn3": "9 La at 3.27 to 3.86 Å"}, "lowest_mixture_of_other_formulas": [{"formula": "La2NiSn", "space_group": "Pnma", "share_of_atoms": 0.724, "formation_energy_eV_per_atom": -0.668, "structure_is_by_analogy": true}, {"formula": "La4Sn3", "space_group": "I-43d", "share_of_atoms": 0.2, "formation_energy_eV_per_atom": -0.931, "structure_is_by_analogy": true}, {"formula": "La5NiSn2", "space_group": "Pbam", "share_of_atoms": 0.076, "formation_energy_eV_per_atom": -0.645, "structure_is_by_analogy": true}], "energy_above_that_mixture_meV_per_atom": 6}, "notes_on_the_results": {"notes": ["The relaxed crystal is itself among the listed phases, one built by analogy.", "No lower state came from starting with parallel spins."]}, "run_times": {"relaxation_and_ground_state": ["The learned potential PET-OMat, first guess at the structure, which DFT may not use (21 atoms): 18 s on 4 vCPUs (AMD EPYC).", "r²SCAN single point, 5 runs (21 atoms): from 12 s (60 k-points, light settings) to 89 s (60 k-points, spin-polarised, light settings) on 16 vCPUs, summing to 3.5 min.", "r²SCAN relaxation (21 atoms, 80 k-points, 5 steps): 54 s on 16 vCPUs (AMD EPYC).", "r²SCAN single point with band energies (21 atoms, 96 k-points, bands at 131 k-points): 3.0 min on 16 vCPUs (Intel Xeon).", "r²SCAN single point with density of states (21 atoms, 40 k-points, 320-point k-mesh for the density of states): 34 s on 16 vCPUs (AMD EPYC).", "r²SCAN+SOC single point with density of states (21 atoms, 40 k-points, 320-point k-mesh for the density of states): 2.9 min on 16 vCPUs (AMD EPYC).", "Together these used 2.9 vCPU-hours."]}}